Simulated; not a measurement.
{"film": "Rh", "face": "Rh(111)", "precursor": "Rh(acac)(CO)2", "co_reactants": ["O2", "CH3OH"], "abbreviations": {"Hacac": "acetylacetone (enol), C5H8O2", "acac": "acetylacetonate, C5H7O2"}, "about": "A calculated cycle of thermal atomic layer deposition (ALD), in growth on one face of the film itself, so it says nothing of nucleation on another material. Its values are calculated, and use a measurement only where they say so. The precursor and the process may never have been tried, and volatility wasn't calculated. * marks an adsorbed species, (g) a gas and (s) a solid. Formulas show which atoms are joined, and no multiple bonds.", "caveat": "In rev-vdW-DF2's tests of this slab with Cl, CO and an adatom, a finer k-mesh than the energies' moved an energy of adsorption by up to 0.01 eV (0.6%), a wider cell (where the site was the same) by 0.04 eV (2.1%), and more held layers by 0.06 eV (3.0%), where the percentages are of those energies' mean size. The clean slab has no moment in rev-vdW-DF2, but r²SCAN+rVV10 has a magnetic state that is 3 meV an atom lower, which isn't used.", "series": ["Thermal ALD on Rh(111) with O2 and then CH3OH, in which the metal's precursor changes", "Thermal ALD on Rh(111) from Rh(acac)(CO)2, in which the co-reactant changes", "Thermal ALD from Rh(acac)(CO)2 and O2 and then CH3OH, in which the film or its face changes"], "conditions": "Rh(acac)(CO)2 at 10 Pa for 2 s, then O2 at 100 Pa for 10 s, then CH3OH at 100 Pa for 10 s, each followed by 5 s in vacuum.", "method": {"slab": "The slab was cut from the crystal at rev-vdW-DF2's lattice (a = 3.811 Å), and is 6.6 Å thick, with its lowest 50% of atoms held.", "dft": "Plane-wave PAW DFT in our DFT code. Each adsorbed fragment and each step was calculated alone on a slab about 11 to 14 Å wide. Learned potentials proposed poses and paths, and rev-vdW-DF2 gave the structures and the adsorbates' harmonic vibrations. r²SCAN+rVV10, optB88-vdW and RPBE are single points on those. optB88-vdW is close kin to rev-vdW-DF2, so their agreement shows little. RPBE has no dispersion, and can leave a molecule unbound on those structures, which acts as a false barrier to its landing, so its kinetics means little for bulky precursors.", "network": "The steps were listed by rule: the loss of each ligand, the scissions of small fragments, chosen transfers of H and of ligands, and the ways to volatile products. A step outside that list may be faster. A metal complex or silane that any of our cycles doses is taken only in the pose in which it lands, even where a step makes it on the face. Some have a form that is lower by 0.2 to about 2 eV, so such a step can be far too slow. A larger ligand breaks down only by the one or two routes that a rough search with the learned potential PET-MAD found easiest, and takes H in one order. That choice matters: for one Ru precursor, adding other cycles' carbon fragments cut the growth 7 to 600 times, and the precursor's own deposition thousands of times.", "rates": "Harmonic transition-state theory, on the adsorbates' own modes less a saddle's lowest, with those under 50 cm⁻¹ raised to that, and ideal gases with their full entropy. There's no tunnelling, and equivalent paths count once. Diffusion and a molecule's landing in its adsorbed state are assumed to have no barrier. An atom joins or leaves a solid, with no barrier, as a bare adatom. On a flat face a lone one usually lies well above the solid, so the last ligand may leave more easily at a real step or island. A metal atom can also do so with one of the face's O, as at a kink, and in a further run with one halogen. Either can give etching, which may or may not be real. Where DFT's layers of a compound film's own elements, or of Al or Zn, gather into islands, atoms also pass straight between those and the solids, which can speed etching as well as growth, though a step's values are a lone adatom's. Other atoms first have to leave theirs.", "simulation": "Our own mean-field rate equations, with 15 sites a nm² and nothing fitted to measurements, ran from the clean face for up to 100 cycles. Residues can go on building up for thousands, so even a growth that isn't marked as still changing may later fall, or stop. By-products never return, one with a metal, Si or B but no C or H leaves no faster than its vapour pressure in that functional allows (where it isn't also a reactant, and the calculated solids and 100 Pa of O2 can make it up; RPBE's is often many powers of ten above the others', and can give false etching), and the face keeps its structure. In a cycle, residues stay on top and block the face, and a solid that their chemical potentials favour is only noted. The precursor was also run by itself, on the steps that all its cycles on this face share, and once more with its metal's carbides, nitrides, oxides and phosphides free to grow and one atomic layer of the film within reach. Any carbon of its own can also become graphite, with no barrier, in a third such run, and in no other. In those three its own O, and its N except on a nitride, are crowded as its other fragments are. No other solid has a surface of its own, so the model can miss the growth of an oxide that ends a real window. The cycles ended sooner only where they repeated exactly, or were very slow to integrate. Any others are marked as still changing if their deposit varied by over 5% plus 0.005 atoms a nm² in the last 30, unless they swing. A swing's mean can depend on the time steps. Bare foreign adatoms that are under 1e-20 a site name no solid, unless the face also holds islands of them, or bare carbon chains.", "crowding": "A fragment's binding weakens as in DFT's layers of it, or of one with the same two or more atoms other than H, and steeply beyond the densest, which a small cell can make too sharp for a large ligand. Any other, and NH3, is raised by the layer's spreading pressure times its van der Waals footprint, and if it's volatile by at most its binding. Any attraction in DFT's layers is left out, unless single atoms gather into islands. A gas with a calculated vapour pressure counts as volatile above 1e-4 Pa, a sharp switch that can itself start or stop the growth. Only this cycle's own layers lend their curves, so another cycle on this face may crowd the same fragment differently. A molecule that may lie on top of the layer takes almost no room, so one that evaporates slowly can pile up past a layer. A metal complex's saddle is raised as its reactants are, and any other by the mean of its two sides. There are no hydrogen bonds between unlike species, so NH3 and H2O are hindered too much. In 5678 of our rev-vdW-DF2 calculations of a fragment or a saddle in a layer of another, made after this rule was chosen, the mean rise was 0.52 eV, and 0.80 eV by this rule, whose mean error was 0.50 eV (77% of the rises' mean size). 40% of those layers were of O, CO, Cl or F, and 75% on pure metals. A full layer can jam, since a step's products need their whole size in it, which can give a false lack of growth. Growth can be very sensitive to those sizes: making one residue 7% smaller cut one cycle's a hundredfold, and giving fragments that differ only in H their own sizes, in place of one, moved some onsets by over 200 K, in several functionals alike. The model also assumes that H crowds only H, that bare metal atoms crowd only each other, that a co-reactant's own O, N, halogen, Si, B, Al or Zn species crowd only each other (but for O beside a halide or oxide precursor), and that all the rest crowd each other. In DFT's layers those groups do crowd each other. The assumption stands in for a real layer's defects and for reactions on top of it, so the groups' amounts can add up to more than a real face holds. One further run has a single group. Where a layer was calculated in two cells, and its lone fragment binds more strongly in the wider one than in the narrower, that gain is left out, as is any smaller repulsion."}, "checks_against_measurements": ["This model missed our pass mark against published processes (70% of each outcome right, and temperatures within 50 K, better than guessing their median and 75% in order). So did an earlier version, whose cases guided its changes. It ran at its own doses, on flat faces, and is fitted to no case, but wasn't built blind to any. Growth counted, self-limited or not, at any temperature that the paper tried, unless one foreign solid stayed favoured. The figures are rev-vdW-DF2's. Its new cases are too few for a pass. Of 6 processes that grew the metal, it grew it in 3, but all of those are just old cases with one more dose. In 6 that grew an oxide or a nitride, it grew no metal, but nothing else either. For 7 precursors, its temperatures of decomposition were a mean 219 K from the published ones (42% of the absolute temperature; +162 K with its sign), or 120 K (23%; +40 K) if their carbon can become graphite, against 85 K for guessing their median. Many of the published ones are only upper bounds, and one is disputed. On the old cases, which are no test of the changes, it grew the metal in 19 of the 24 that did (RPBE in 4, and rev-vdW-DF2 in 2 if every adsorbate crowds every other), and wrongly in 3 of the 11 that didn't. It was off by 78 K (16%; +58 K) in 18 lowest reported temperatures of growth, against 47 K for guessing, and by 267 K (50%; +255 K) in 8 of decomposition, or 126 K (24%; +37 K) with graphite, against 86 K. Temperatures outside 50 to 650 °C count as those ends, and without graphite 9 of the 15 precursors didn't decompose below 650 °C. Most of the processes that grew the metal burn the ligands of Ru, Rh or Ir, and none confirms the model's growth from a chloride, or of a silicide or an aluminide.", "Against the tabulated enthalpies of 26 whole reactions of 12 precursors (halides, carbonyls and RuO₄), for each molecule of precursor, the mean absolute error was 1.57 eV (47% of the mean size) in rev-vdW-DF2, 1.59 (47%) in r²SCAN+rVV10, 1.94 (57%) in optB88-vdW and 1.76 (52%) in RPBE. Every one was too far uphill in every method, so the methods' spread doesn't show this error. VASP repeated three of them in all but RPBE, and was a further 0.05 to 0.36 eV uphill (2% to 13% of the error). In rev-vdW-DF2, 93 differences between them of over 0.3 eV (5.1 on average) were 15% off, and 95% had the right sign. So rev-vdW-DF2 missed our pass mark (0.5 eV and 15%). For 3 that burn two precursors' ligands, the mean absolute error was 5.53 eV (8.9% of the mean size) in rev-vdW-DF2, 4.46 (7.1%) in r²SCAN+rVV10, 5.67 (9.1%) in optB88-vdW and 4.88 (7.8%) in RPBE. So rev-vdW-DF2 missed our pass mark (the same).", "Against 15 barriers of small molecules on Ru, Rh, Ir and NiAl, derived from measurements (three are those of functionals that match molecular beams, one of them RPBE), the mean absolute error was 0.41 eV (46% of the mean size) in rev-vdW-DF2, 0.50 (55%) in r²SCAN+rVV10, 0.35 (39%) in optB88-vdW and 0.16 (18%) in RPBE. On average rev-vdW-DF2 put the 7 from the gas 0.56 eV (77%) too low, the 5 splittings on the surface 0.29 eV (31%) too low and the 3 recombinations 0.28 eV (22%) too high. In rev-vdW-DF2, 29 differences between them of over 0.2 eV (0.87 on average) were 58% off, and 86% had the right sign. So rev-vdW-DF2 missed our pass mark (0.2 eV and 25%, with differences under 50% off and 85% right in sign). RPBE met it. Trends between faces are barely tested. No measured case had a halogen, a precursor or a large ligand, or was on Mo or a silicide.", "Against 9 binding energies of H, O and small molecules on Ru, Rh and Ir, derived from measurements, the mean absolute error was 0.33 eV (29% of the mean size) in rev-vdW-DF2, 0.49 (43%) in r²SCAN+rVV10, 0.33 (29%) in optB88-vdW and 0.29 (25%) in RPBE. In rev-vdW-DF2, all of them were too strong. RPBE's error is mostly that of NH₃ and two alkanes, which it binds too weakly or not at all. In rev-vdW-DF2, 7 differences between them of over 0.2 eV (0.61 on average) were 25% off, and 100% had the right sign. So rev-vdW-DF2 missed our pass mark (0.2 eV and 25%, with differences under 50% off and 85% right in sign). Trends between faces are barely tested. No measured case had a halogen, a precursor or a large ligand, or was on Mo or a compound."], "this_network": {"fragments": 65, "steps": {"with a saddle": 126, "with an estimated top": 1, "left out for want of a value": 1}, "layers": 11, "left_out": ["CH2* + O* → CH* + OH*"]}, "how_steps_are_given": "Each functional's list is the reaction energy and the barrier (electronic, in eV), and log10 of the rate constant per second at 200, 300 and 400 °C. All are for the bare face, and count from reactants that lie apart, so crowding changes them. A rate is the constant times each reactant's coverage, and a landing's is for one site at its dose's pressure. The bonds and the prefactor are rev-vdW-DF2's, and the prefactor goes with the electronic barrier at 300 °C. The lists of fastest steps rank only scissions, chosen transfers and desorption, and not additions or most other reverse steps, which may be faster.", "cycle": {"simulation": "rev-vdW-DF2's at 200 °C", "outcome": "self-limited growth", "its last cycle's balance for each Rh atom, to two figures, without traces but with side reactions, which an endless supply of gas can make huge": "Rh(acac)(CO)2(g) + 3.5 CH3OH(g) + 4.8 O2(g) → Rh(s) + 5.1 CO2(g) + 5.3 CO(g) + 9 H2(g) + 1.5 H2O(g)", "route": "One closed route along that cycle's net flows, for one unit of Rh. Others run beside it, so its net reaction needn't be the balance. On balance this route takes up no CH3OH.", "net": {"reaction": "Rh(acac)(CO)2(g) + 3 O2(g) → Rh(s) + 3 CO2(g) + 4 CO(g) + 7/2 H2(g)", "electronic energy, and free energy at 200, 300 and 400 °C with each gas at 1 bar, in eV": {"rev-vdW-DF2": [-7.33, -12.27, -13.12, -13.98], "r²SCAN+rVV10": [-6.63, -11.56, -12.42, -13.28], "optB88-vdW": [-7.52, -12.46, -13.31, -14.17], "RPBE": [-7.64, -12.58, -13.43, -14.29]}, "agreement": "The functionals agree on the sign at 300 °C, where they differ by up to 1.01 eV, or 8% of its mean size.", "by_other_methods": {"about": "Enthalpy at 298 K, partly from measurement. The gases and the solid's free atoms are in each method, in Gaussians, with rev-vdW-DF2's vibrations. The atoms condense by their elements' measured enthalpies of sublimation (CRC Handbook, 2000), and a compound forms from its elements in rev-vdW-DF2. It has no spin–orbit coupling, whose lowering of a heavy atom would put deposition further downhill. No rate or simulation uses it. Against the tabulated enthalpies of 12 reductions of gaseous halides and oxides by H₂, the mean absolute error was 0.46 eV (20% of the mean size) in ωB97M-V, 0.55 (23%) in ωB97M(2) and 0.35 (15%) in CCSD(T). So ωB97M-V missed our pass mark (0.5 eV and 15%). On the 26 reactions by which the slabs' methods were checked, the mean absolute error was 0.72 eV (21% of the mean size) in ωB97M-V, 0.85 (25%) in ωB97M(2) and 0.32 (9.4%) in CCSD(T). On the 3 that burn ligands, the mean absolute error was 1.68 eV (2.7% of the mean size) in ωB97M-V, 1.68 (2.7%) in ωB97M(2) and 0.32 (2.1%) in CCSD(T) (on the 1 that gave a value). No scored case had Rh or Ir.", "enthalpy_at_25_°C_eV": {"CCSD(T)": -10.11, "ωB97M-V": -10.05, "ωB97M(2)": -9.66}}}, "doses": [{"dose": "Rh(acac)(CO)2", "sum": "Rh(acac)(CO)2(g) → Rh(s) + 4 CO(g) + 2 H2(g) + 3 CH*", "steps": [{"step": "Rh(acac)(CO)2(g) → Rh(acac)(CO)2*", "rev-vdW-DF2": [-3.27, 0.0, 3.7, 3.7, 3.6], "r²SCAN+rVV10": [-3.95, 0.0, 3.7, 3.7, 3.6], "optB88-vdW": [-3.27, 0.0, 3.7, 3.7, 3.6], "RPBE": [-0.67, 0.0, 3.7, 3.1, 2.4]}, {"step": "Rh(acac)(CO)2* → Rh(CH3C(O)CHC(CH2)O)(CO)2* + H*", "rev-vdW-DF2": [-0.44, 0.35, 10.5, 10.9, 11.2], "r²SCAN+rVV10": [-0.55, 0.33, 10.7, 11.1, 11.4], "optB88-vdW": [-0.37, 0.43, 9.6, 10.2, 10.6], "RPBE": [-0.31, 0.42, 9.7, 10.3, 10.7], "bonds_at_the_saddle": "C–H 1.41 Å", "log10_prefactor": 14.0}, {"step": "Rh(CH3C(O)CHC(CH2)O)(CO)2* → Rh(CO)2* + CH3C(O)CHC(CH2)O*", "note": "Its top is the highest of several saddles.", "rev-vdW-DF2": [0.36, 1.0, 3.4, 5.2, 6.5], "r²SCAN+rVV10": [0.27, 1.09, 2.4, 4.4, 5.8], "optB88-vdW": [0.47, 1.01, 3.3, 5.2, 6.5], "RPBE": [0.46, 0.9, 4.5, 6.1, 7.3], "bonds_at_the_saddle": "Rh–O 2.11 Å", "log10_prefactor": 14.0}, {"step": "CH3C(O)CHC(CH2)O* → CH2C(O)CHC(CH2)O* + H*", "rev-vdW-DF2": [-0.4, 0.26, 10.7, 10.9, 11.1], "r²SCAN+rVV10": [-0.52, 0.2, 11.3, 11.4, 11.6], "optB88-vdW": [-0.29, 0.39, 9.3, 9.8, 10.2], "RPBE": [-0.12, 0.52, 7.9, 8.7, 9.2], "bonds_at_the_saddle": "C–H 1.44 Å", "log10_prefactor": 13.2}, {"step": "CH2C(O)CHC(CH2)O* → CH2C(O)CHC(CH)O* + H*", "rev-vdW-DF2": [0.54, 1.13, 3.2, 5.1, 6.4], "r²SCAN+rVV10": [0.63, 1.24, 2.0, 4.1, 5.5], "optB88-vdW": [0.62, 1.2, 2.4, 4.4, 5.8], "RPBE": [0.38, 0.99, 4.7, 6.3, 7.4], "bonds_at_the_saddle": "C–H 1.58 Å", "log10_prefactor": 15.0}, {"step": "CH2C(O)CHC(CH)O* → CH2C(O)CHCO* + CH*", "rev-vdW-DF2": [-0.68, 0.52, 7.8, 8.7, 9.4], "r²SCAN+rVV10": [-0.86, 0.52, 7.8, 8.7, 9.4], "optB88-vdW": [-0.59, 0.6, 7.0, 8.1, 8.8], "RPBE": [-0.45, 0.65, 6.4, 7.6, 8.4], "bonds_at_the_saddle": "C–C 1.82 Å", "log10_prefactor": 13.3}, {"step": "CH2C(O)CHCO* → CH2C(CH)O* + CO*", "rev-vdW-DF2": [-0.26, 0.82, 5.4, 6.9, 7.9], "r²SCAN+rVV10": [-0.28, 0.91, 4.4, 6.1, 7.3], "optB88-vdW": [-0.23, 0.81, 5.5, 7.0, 8.0], "RPBE": [-0.44, 0.6, 7.7, 8.8, 9.6], "bonds_at_the_saddle": "C–C 1.83 Å", "log10_prefactor": 14.1}, {"step": "CH2C(CH)O* → CH2C(C)O* + H*", "rev-vdW-DF2": [-0.1, 0.45, 10.3, 10.9, 11.4], "r²SCAN+rVV10": [-0.17, 0.56, 9.1, 10.0, 10.6], "optB88-vdW": [-0.02, 0.47, 10.1, 10.8, 11.3], "RPBE": [-0.04, 0.23, 12.6, 12.9, 13.1], "bonds_at_the_saddle": "C–H 1.55 Å", "log10_prefactor": 14.9}, {"step": "Rh(CO)2* → Rh(CO)* + CO*", "rev-vdW-DF2": [0.16, 0.29, 10.0, 10.6, 11.0], "r²SCAN+rVV10": [0.25, 0.35, 9.4, 10.1, 10.5], "optB88-vdW": [0.13, 0.24, 10.6, 11.0, 11.4], "RPBE": [0.0, 0.12, 11.8, 12.0, 12.2], "bonds_at_the_saddle": "Rh–O 3.14 Å", "log10_prefactor": 13.1}, {"step": "CH2C(C)O* → CH2CO* + C*", "rev-vdW-DF2": [-0.29, 0.55, 8.4, 9.3, 10.0], "r²SCAN+rVV10": [-0.39, 0.65, 7.3, 8.5, 9.3], "optB88-vdW": [-0.27, 0.54, 8.5, 9.4, 10.1], "RPBE": [-0.27, 0.39, 10.1, 10.8, 11.2], "bonds_at_the_saddle": "C–C 1.99 Å", "log10_prefactor": 14.2}, {"step": "CH2CO* → CHCO* + H*", "rev-vdW-DF2": [-0.17, 0.5, 9.6, 10.3, 10.8], "r²SCAN+rVV10": [-0.14, 0.56, 8.9, 9.7, 10.3], "optB88-vdW": [-0.12, 0.55, 9.0, 9.8, 10.4], "RPBE": [-0.26, 0.4, 10.6, 11.2, 11.6], "bonds_at_the_saddle": "C–H 1.54 Å", "log10_prefactor": 14.7}, {"step": "CHCO* → CO* + CH*", "rev-vdW-DF2": [-1.19, 0.24, 11.0, 11.4, 11.7], "r²SCAN+rVV10": [-1.33, 0.2, 11.4, 11.8, 12.0], "optB88-vdW": [-1.13, 0.32, 10.1, 10.7, 11.0], "RPBE": [-1.11, 0.31, 10.2, 10.8, 11.1], "bonds_at_the_saddle": "C–C 1.59 Å", "log10_prefactor": 13.5}, {"step": "Rh(CO)* → Rh* + CO*", "rev-vdW-DF2": [0.14, 0.35, 9.2, 9.9, 10.3], "r²SCAN+rVV10": [0.17, 0.31, 9.6, 10.2, 10.6], "optB88-vdW": [0.18, 0.34, 9.3, 9.9, 10.4], "RPBE": [0.25, 0.42, 8.5, 9.3, 9.8], "bonds_at_the_saddle": "Rh–C 2.54 Å", "log10_prefactor": 12.9}, {"step": "CO* → CO(g)", "times": "4", "rev-vdW-DF2": [2.1, 2.1, -5.7, -1.9, 0.7], "r²SCAN+rVV10": [2.3, 2.3, -7.8, -3.7, -0.8], "optB88-vdW": [2.0, 2.0, -4.6, -1.0, 1.5], "RPBE": [1.58, 1.58, -0.2, 2.7, 4.6], "log10_prefactor": 16.6}, {"step": "C* + H* → CH*", "rev-vdW-DF2": [-0.28, 0.74, 5.5, 6.9, 7.8], "r²SCAN+rVV10": [-0.17, 0.82, 4.7, 6.2, 7.3], "optB88-vdW": [-0.35, 0.74, 5.5, 6.9, 7.9], "RPBE": [-0.37, 0.73, 5.6, 7.0, 8.0], "bonds_at_the_saddle": "C–H 1.61 Å", "log10_prefactor": 13.4}, {"step": "2 H* → H2*", "times": "2", "rev-vdW-DF2": [0.57, 0.59, 7.6, 8.9, 9.8], "r²SCAN+rVV10": [0.62, 0.63, 7.1, 8.5, 9.4], "optB88-vdW": [0.53, 0.57, 8.1, 9.3, 10.1], "RPBE": [0.53, 0.55, 8.1, 9.3, 10.1], "bonds_at_the_saddle": "H–H 1.17 Å", "log10_prefactor": 14.1}, {"step": "H2* → H2(g)", "times": "2", "rev-vdW-DF2": [0.47, 0.47, 9.4, 10.2, 10.7], "r²SCAN+rVV10": [0.65, 0.65, 7.4, 8.6, 9.3], "optB88-vdW": [0.39, 0.39, 10.3, 10.9, 11.3], "RPBE": [0.22, 0.22, 12.0, 12.3, 12.6], "log10_prefactor": 14.3}, {"step": "Rh* → Rh(s)", "reaction_energy_eV": {"rev-vdW-DF2": -1.55, "r²SCAN+rVV10": -1.62, "optB88-vdW": -1.47, "RPBE": -1.36}}]}, {"dose": "O2", "sum": "3 O2(g) + 3 CH* → 3 CO2(g) + 3/2 H2(g)", "steps": [{"step": "O2(g) → O2*", "times": "3", "rev-vdW-DF2": [-1.7, 0.0, 5.2, 5.1, 5.1], "r²SCAN+rVV10": [-1.71, 0.0, 5.2, 5.1, 5.1], "optB88-vdW": [-1.73, 0.0, 5.2, 5.1, 5.1], "RPBE": [-0.92, 0.0, 5.2, 5.1, 5.1]}, {"step": "O2* → 2 O*", "times": "3", "rev-vdW-DF2": [-2.72, 0.09, 12.3, 12.4, 12.5], "r²SCAN+rVV10": [-2.93, 0.15, 11.6, 11.9, 12.0], "optB88-vdW": [-2.72, 0.08, 12.4, 12.5, 12.6], "RPBE": [-2.58, 0.11, 12.0, 12.2, 12.3], "bonds_at_the_saddle": "O–O 1.65 Å", "log10_prefactor": 13.2}, {"step": "CH* + O* → HCO*", "times": "3", "rev-vdW-DF2": [0.4, 1.68, -4.6, -1.5, 0.7], "r²SCAN+rVV10": [0.52, 1.84, -6.3, -2.9, -0.4], "optB88-vdW": [0.36, 1.69, -4.6, -1.5, 0.7], "RPBE": [0.28, 1.66, -4.4, -1.3, 0.9], "bonds_at_the_saddle": "C–O 1.81 Å", "log10_prefactor": 13.3}, {"step": "HCO* → CO* + H*", "times": "3", "rev-vdW-DF2": [-1.08, 0.34, 10.3, 10.8, 11.2], "r²SCAN+rVV10": [-1.15, 0.31, 10.7, 11.2, 11.5], "optB88-vdW": [-1.01, 0.39, 9.8, 10.4, 10.9], "RPBE": [-1.15, 0.35, 10.2, 10.8, 11.2], "bonds_at_the_saddle": "C–H 1.19 Å", "log10_prefactor": 13.9}, {"step": "CO* + O* → CO2*", "times": "3", "rev-vdW-DF2": [0.95, 1.43, -2.1, 0.6, 2.5], "r²SCAN+rVV10": [1.12, 1.54, -3.2, -0.3, 1.7], "optB88-vdW": [0.86, 1.39, -1.6, 1.0, 2.9], "RPBE": [0.38, 1.36, -1.2, 1.3, 3.1], "bonds_at_the_saddle": "O–C 1.78 Å", "log10_prefactor": 13.2}, {"step": "CO2* → CO2(g)", "times": "3", "rev-vdW-DF2": [0.17, 0.17, 12.3, 12.4, 12.5], "r²SCAN+rVV10": [0.27, 0.27, 11.3, 11.6, 11.8], "optB88-vdW": [0.23, 0.23, 11.7, 11.9, 12.1], "RPBE": [-0.11, 0.0, 13.0, 13.1, 13.1], "log10_prefactor": 14.0}, {"step": "2 H* → H2*, with no saddle by assumption", "times": "3/2", "note": "Many starts of H2* fell apart as they relaxed on the learned potential PET-MAD, so the simulation lets it split and rejoin with no saddle, beside any path that has one. DFT didn't test that.", "reaction_energy_eV": {"rev-vdW-DF2": 0.57, "r²SCAN+rVV10": 0.62, "optB88-vdW": 0.53, "RPBE": 0.53}}, {"step": "H2* → H2(g)", "times": "3/2", "values": "as above"}]}]}, "competing_reactions": {"fastest_steps_of_each_reactant_and_ligand": {"Rh(acac)(CO)2*": [{"step": "Rh(acac)(CO)2* → Rh(acac)(CO)* + CO*", "rev-vdW-DF2": [-0.12, 0.24, 10.6, 11.0, 11.3], "r²SCAN+rVV10": [-0.1, 0.23, 10.6, 11.1, 11.4], "optB88-vdW": [-0.08, 0.25, 10.5, 10.9, 11.3], "RPBE": [-0.17, 0.24, 10.6, 11.0, 11.3], "bonds_at_the_saddle": "Rh–C 2.66 Å", "log10_prefactor": 13.1}, {"step": "Rh(acac)(CO)2* → Rh(CH3C(O)CHC(CH2)O)(CO)2* + H*", "values": "as above"}, {"step": "Rh(acac)(CO)2* + O* → Rh(CH3C(O)CHC(CH2)O)(CO)2* + OH*", "rev-vdW-DF2": [-0.15, 0.93, 4.0, 5.5, 6.6], "r²SCAN+rVV10": [-0.26, 0.97, 3.5, 5.1, 6.2], "optB88-vdW": [-0.11, 0.93, 3.9, 5.4, 6.5], "RPBE": [-0.01, 0.96, 3.6, 5.2, 6.3], "bonds_at_the_saddle": "C–H 1.48 Å, H–O 1.14 Å", "log10_prefactor": 13.6}, {"step": "Rh(acac)(CO)2* → Rh(acac)(CO)2(g)", "rev-vdW-DF2": [3.27, 3.27, -15.3, -9.2, -5.0], "r²SCAN+rVV10": [3.95, 3.95, -22.5, -15.2, -10.1], "optB88-vdW": [3.27, 3.27, -15.3, -9.3, -5.0], "RPBE": [0.67, 0.67, 12.4, 13.1, 13.1], "log10_prefactor": 19.5}], "O2*": [{"step": "O2* → 2 O*", "values": "as above"}, {"step": "O2* → O2(g)", "rev-vdW-DF2": [1.7, 1.7, -1.0, 2.1, 4.2], "r²SCAN+rVV10": [1.71, 1.71, -1.1, 2.0, 4.1], "optB88-vdW": [1.73, 1.73, -1.3, 1.8, 3.9], "RPBE": [0.92, 0.92, 7.3, 8.9, 10.0], "log10_prefactor": 17.0}], "CH3OH*": [{"step": "CH3OH* → CH3OH(g)", "rev-vdW-DF2": [0.66, 0.66, 9.6, 10.7, 11.4], "r²SCAN+rVV10": [0.82, 0.82, 7.9, 9.2, 10.1], "optB88-vdW": [0.7, 0.7, 9.2, 10.3, 11.1], "RPBE": [0.03, 0.03, 13.0, 13.1, 13.1], "log10_prefactor": 16.5}, {"step": "acac* + CH3OH* → Hacac* + CH3O*", "rev-vdW-DF2": [-0.09, 0.21, 9.6, 9.9, 10.1], "r²SCAN+rVV10": [-0.12, 0.2, 9.8, 10.0, 10.2], "optB88-vdW": [-0.05, 0.22, 9.6, 9.8, 10.0], "RPBE": [0.11, 0.47, 6.9, 7.6, 8.1], "bonds_at_the_saddle": "O–H 1.90 Å, O–H 1.01 Å", "log10_prefactor": 11.8}, {"step": "CH3OH* → CH2OH* + H*", "rev-vdW-DF2": [-0.13, 0.68, 6.4, 7.4, 8.1], "r²SCAN+rVV10": [-0.22, 0.65, 6.8, 7.7, 8.4], "optB88-vdW": [-0.04, 0.79, 5.2, 6.4, 7.3], "RPBE": [0.12, 0.89, 4.1, 5.5, 6.5], "bonds_at_the_saddle": "C–H 1.47 Å", "log10_prefactor": 13.4}], "acac*": [{"step": "acac* → CH3C(O)CHC(CH2)O* + H*", "rev-vdW-DF2": [-0.29, 0.39, 10.5, 11.1, 11.4], "r²SCAN+rVV10": [-0.41, 0.32, 11.2, 11.6, 11.9], "optB88-vdW": [-0.25, 0.46, 9.8, 10.4, 10.9], "RPBE": [-0.26, 0.43, 10.1, 10.7, 11.2], "bonds_at_the_saddle": "C–H 1.42 Å", "log10_prefactor": 14.5}, {"step": "acac* + CH3OH* → Hacac* + CH3O*", "values": "as above"}, {"step": "acac* + O* → CH3C(O)CHC(CH2)O* + OH*", "rev-vdW-DF2": [0.0, 1.11, 3.2, 5.0, 6.3], "r²SCAN+rVV10": [-0.12, 1.1, 3.3, 5.1, 6.4], "optB88-vdW": [0.01, 1.17, 2.5, 4.4, 5.8], "RPBE": [0.04, 1.17, 2.6, 4.5, 5.9], "bonds_at_the_saddle": "C–H 1.43 Å, H–O 1.35 Å", "log10_prefactor": 14.8}], "CO*": [{"step": "CO* → CO(g)", "values": "as above"}, {"step": "CO* → C* + O*", "rev-vdW-DF2": [0.96, 2.8, -16.9, -11.8, -8.2], "r²SCAN+rVV10": [0.79, 2.83, -17.2, -12.1, -8.4], "optB88-vdW": [1.0, 2.84, -17.4, -12.2, -8.5], "RPBE": [1.24, 3.04, -19.5, -13.9, -10.0], "bonds_at_the_saddle": "C–O 1.86 Å", "log10_prefactor": 12.8}]}, "the_precursor_alone": {"about": "One dose and purge of the precursor on the clean face at 400 °C, in rev-vdW-DF2's simulation.", "gases_given_off_less_taken_up_per_nm2": {"CO(g)": 180, "H2(g)": 93, "C2H2(g)": 57, "Rh(acac)(CO)2(g)": -51, "CH2CO(g)": 30}, "left_on_each_nm2": {"C2*": 4.8, "C*": 1.1, "CHC*": 0.07}, "one_of_its_routes": "Rh(acac)(CO)2(g) → Rh(s) + CH2CO(g) + C2H2(g) + 3 CO(g) + 3/2 H2(g)", "steps": [{"step": "Rh(acac)(CO)2(g) → Rh(acac)(CO)2*", "values": "as above"}, {"step": "Rh(acac)(CO)2* → Rh(CH3C(O)CHC(CH2)O)(CO)2* + H*", "values": "as above"}, {"step": "Rh(CH3C(O)CHC(CH2)O)(CO)2* → Rh(CO)2* + CH3C(O)CHC(CH2)O*", "values": "as above"}, {"step": "CH3C(O)CHC(CH2)O* → CH2C(O)CHC(CH2)O* + H*", "values": "as above"}, {"step": "CH2C(O)CHC(CH2)O* → CH2C(O)CHC(CH)O* + H*", "values": "as above"}, {"step": "CH2C(O)CHC(CH)O* → CH2C(O)CHCO* + CH*", "values": "as above"}, {"step": "CH2C(O)CHCO* → CH2C(CH)O* + CO*", "values": "as above"}, {"step": "CH2C(CH)O* → CH2C(C)O* + H*", "values": "as above"}, {"step": "Rh(CO)2* → Rh(CO)* + CO*", "values": "as above"}, {"step": "CH2C(C)O* → CH2CO* + C*", "values": "as above"}, {"step": "CH2CO* → CH2CO(g)", "rev-vdW-DF2": [1.78, 1.78, -0.5, 2.7, 4.9], "r²SCAN+rVV10": [2.08, 2.08, -3.7, 0.0, 2.6], "optB88-vdW": [1.71, 1.71, 0.2, 3.3, 5.4], "RPBE": [0.81, 0.81, 9.8, 11.2, 12.1], "log10_prefactor": 18.3}, {"step": "Rh(CO)* → Rh* + CO*", "values": "as above"}, {"step": "CO* → CO(g)", "times": "3", "values": "as above"}, {"step": "C* + H* → CH*", "values": "as above"}, {"step": "2 CH* → C2H2*", "rev-vdW-DF2": [0.46, 1.14, 0.6, 2.8, 4.3], "r²SCAN+rVV10": [0.57, 1.21, -0.1, 2.1, 3.7], "optB88-vdW": [0.4, 1.13, 0.7, 2.9, 4.4], "RPBE": [0.4, 1.13, 0.8, 2.9, 4.4], "bonds_at_the_saddle": "C–C 2.31 Å", "log10_prefactor": 12.8}, {"step": "C2H2* → C2H2(g)", "rev-vdW-DF2": [2.86, 2.86, -13.0, -7.8, -4.2], "r²SCAN+rVV10": [3.15, 3.15, -16.1, -10.4, -6.4], "optB88-vdW": [2.71, 2.71, -11.5, -6.6, -3.1], "RPBE": [2.1, 2.1, -5.0, -1.2, 1.5], "log10_prefactor": 17.3}, {"step": "2 H* → H2*", "times": "3/2", "values": "as above"}, {"step": "H2* → H2(g)", "times": "3/2", "values": "as above"}, {"step": "Rh* → Rh(s)", "values": "as above"}]}, "by_thermodynamics": {"about": "Each reactant's most favourable overall reaction by itself or with the film, whatever its rate, among the calculated solids and this network's gases, by rev-vdW-DF2's free energy at 300 °C.", "Rh(acac)(CO)2": {"reaction": "Rh(acac)(CO)2(g) → Rh(s) + 13/4 C(s) + 2 CO2(g) + 7/4 CH4(g)", "electronic energy, and free energy at 200, 300 and 400 °C with each gas at 1 bar, in eV": {"rev-vdW-DF2": [-2.56, -4.16, -4.47, -4.76], "r²SCAN+rVV10": [-2.56, -4.16, -4.46, -4.75], "optB88-vdW": [-2.48, -4.07, -4.38, -4.67], "RPBE": [-2.2, -3.8, -4.1, -4.4]}, "agreement": "The functionals agree on the sign at 300 °C, where they differ by up to 0.37 eV, or 9% of its mean size."}, "O2": {"reaction": "Rh(s) + O2(g) → RhO2(s)", "electronic energy, and free energy at 200, 300 and 400 °C with each gas at 1 bar, in eV": {"rev-vdW-DF2": [-2.83, -1.84, -1.65, -1.45], "r²SCAN+rVV10": [-3.03, -2.04, -1.85, -1.66], "optB88-vdW": [-3.05, -2.07, -1.87, -1.68], "RPBE": [-1.83, -0.85, -0.65, -0.46]}, "agreement": "The functionals agree on the sign at 300 °C, where they differ by up to 1.22 eV, or 81% of its mean size."}, "CH3OH": {"reaction": "CH3OH(g) → 1/4 CO2(g) + 3/4 CH4(g) + 1/2 H2O(g)", "electronic energy, and free energy at 200, 300 and 400 °C with each gas at 1 bar, in eV": {"rev-vdW-DF2": [-0.68, -0.99, -1.04, -1.09], "r²SCAN+rVV10": [-0.7, -1.01, -1.06, -1.11], "optB88-vdW": [-0.68, -0.99, -1.04, -1.1], "RPBE": [-0.78, -1.09, -1.15, -1.2]}, "agreement": "The functionals agree on the sign at 300 °C, where they differ by up to 0.11 eV, or 10% of its mean size."}}, "decomposition_in_the_gas": {"method": "Single points in Gaussian bases in our DFT code, on PBE0-D3(BJ) structures, for the single steps that a search with the learned potential OrbMol-v2 found likeliest. Saddles have transition-state theory's rates, and bonds that break without one a ceiling, from rejoining at every collision. The rates are for 10 Pa of the vapour in 100 Pa of N2, and are forward ones alone, so less is lost where the products rejoin. Surfaces, chains and routes of several steps aren't counted, and can be far faster. Against 5 measured rates of silanes' and aluminium alkyls' eliminations at high pressure, the rates were off by a mean factor of 18.1 in ωB97M-V, 19.8 in PBE0-D3(BJ) and 86.0 in r²SCAN-D4. As free-energy barriers, in ωB97M-V, 8 differences between them of over 0.2 eV (0.68 on average) were 29% off, and 100% had the right sign. So ωB97M-V missed our pass mark (tenfold, with differences under 50% off and 85% right in sign). No transition metal's rate was checked, nor the slowing at low pressure. These rates aren't in the simulation.", "Rh(acac)(CO)2": {"no_result": "It isn't given here."}, "O2": {"fastest_at_400_°C": "O2 → 2 O", "log10 of a ceiling on the calculated channels' forward rate per second at 200, 300 and 400 °C": {"ωB97M-V": [-48.3, -38.7, -32.0], "PBE0-D3(BJ)": [-49.1, -39.4, -32.5], "r²SCAN-D4": [-51.4, -41.2, -34.1], "ωB97M(2)": [-47.9, -38.4, -31.7], "CCSD(T)": [-45.8, -36.6, -30.2]}}, "CH3OH": {"fastest_at_400_°C": "CH3OH → CH3 + OH", "log10 of a ceiling on the calculated channels' forward rate per second at 200, 300 and 400 °C": {"ωB97M-V": [-27.2, -20.1, -15.0], "PBE0-D3(BJ)": [-26.3, -19.3, -14.4], "r²SCAN-D4": [-24.5, -17.9, -13.2], "ωB97M(2)": [-27.5, -20.3, -15.2], "CCSD(T)": [-26.8, -19.7, -14.8]}}}}, "simulated_growth": {"about": "Simulated every 25 °C. Growth is the metal's atoms a nm² in the last cycle, and counts from 0.15. It's unlimited, as in chemical vapour deposition, if it's over 30 or if a dose of the precursor by itself still deposits over a quarter as much after 200 to 1,900 s of it, on the shared steps, which lack any traps or routes that this cycle's add. That deposit may then still be changing, by tenfold or more. What one reactant deposits otherwise is named at about that share, and etching is a net loss of the metal. Such rates assume an endless supply of gas. Self-limited growth needn't be saturated, since the cycle may clear the residues that stop a reactant by itself. A window is where growth is self-limited, the metal's share of the deposit is within 9 at.% of the film's, the precursor doesn't go on depositing with its residues, and no foreign solid is named. One is named only if it's favoured at the end of every dose (in unlimited growth, of the precursor's), among the elements and the incomplete set of compounds, nearly all binary, that were calculated. The face also has to hold over one atom a nm² of each of its foreign elements, even if only in whole ligands, so a solid may be favoured within a window too. Of several, the one that gains most for each of its atoms is named, though another may be more stable. All four functionals put every checked deposition from a halide, a carbonyl or RuO4 too far uphill, by about half of its enthalpy's mean size, so a lack of growth, or etching, may be false even where they agree.", "doubt": "Its outcome depends on steps whose tops weren't found. The precursor's carbon has no sink in the model's main runs, so any that stays shuts the face, and limits the growth by assumption. A lack of deposition by the precursor alone, or a window's upper end, is therefore no sign that it's stable. In the other limit, if its carbon can also become graphite with no barrier, which may be too easy, the precursor alone first goes on depositing at 150 °C in rev-vdW-DF2. Only bare C atoms and chains become graphite, so any other fragments can jam the face, and delay that by over 100 K. RhO2 leaves as fast as its vapour pressure in the model allows at 350 to 400 °C in RPBE. That rate is an upper bound, and the pressure can be several powers of ten off, so any etching, onset or end of growth there is unsure. Whether rev-vdW-DF2 has a window rests on which adsorbates are assumed to crowd each other.", "rev-vdW-DF2": {"°C": [100, 150, 200, 250, 300, 350, 400], "Rh in a cycle": [0.97, 1.4, 4.3, 4.4, 5.9, 16, 51], "Rh from the precursor alone, with no sink for its carbon": [0.0079, 0, 0.009, 0.26, 1.7, 11, 47], "Rh from the precursor alone, if its residues can form solids, and its carbon graphite, with no barrier": [0.013, 1.1, 26, 460, 4900, 30000, 100000], "still_changing_in_the_last_cycle": "75 °C", "C left in broken ligands by its first dose": [5.2, 6.8, 14, 12, 11, 11, 11], "at_50_°C_where_the_cycles_give_no_growth": {"left_on_each_nm2": {"O*": 9.7, "CH*": 3.2, "CH3C*": 1.2, "RhO(acac)*": 0.71}, "most_limiting_step": "CH* + O* → HCO*, in the dose and purge of O2. Its barrier on the bare face is 1.68 eV. Made ten times faster both ways, it raises the growth a few cycles later from 0.021 to 0.061, the most of 30 tried that pile up no residue. Over the last 20 of 200 more cycles the mean growth is 0.06 with that haste, and 0.02 without."}}, "r²SCAN+rVV10": {"outcomes": {"50 to 75 °C": "no growth of Rh, with solid C favoured", "100 to 200 °C": "self-limited growth, with solid C favoured", "225 to 325 °C": "self-limited growth", "350 to 650 °C": "unlimited growth, with solid C favoured"}, "°C": [100, 150, 200, 250, 300, 350, 400], "Rh in a cycle": [0.18, 1.2, 2.3, 4.8, 4.8, 7.0, 19], "Rh from the precursor alone, with no sink for its carbon": [0, 0.029, 0, 0.042, 0.4, 2.4, 14], "Rh from the precursor alone, if its residues can form solids, and its carbon graphite, with no barrier": [0.0082, 0.077, 3.3, 69, 860, 7000, 40000], "still_changing_in_the_last_cycle": "50 °C", "C left in broken ligands by its first dose": [8.6, 6.2, 9.4, 14, 12, 12, 12], "at_75_°C_where_the_cycles_give_no_growth": {"left_on_each_nm2": {"O*": 14, "CH3C*": 5.1, "H*": 2.4, "CH*": 2.0}, "most_limiting_step": "None was found within a few cycles, but making CH* + O* → HCO* ten times faster both ways helps later. Over the last 20 of 200 more cycles the mean growth is 0.034 with that haste, and 0.021 without. No other step was followed so long."}}, "optB88-vdW": {"outcomes": {"50 °C": "no growth of Rh, with solid C favoured", "75 to 100 °C": "self-limited growth, with solid C favoured", "125 to 225 °C": "self-limited growth", "250 to 650 °C": "unlimited growth, with solid C favoured"}, "°C": [100, 150, 200, 250, 300, 350, 400], "Rh in a cycle": [1.2, 2.8, 5.2, 6.7, 26, 150, 510], "Rh from the precursor alone, with no sink for its carbon": [0.021, 0, 0.16, 2.5, 22, 140, 510], "Rh from the precursor alone, if its residues can form solids, and its carbon graphite, with no barrier": [0.02, 2.9, 15, 160, 2500, 26000, 120000], "still_changing_in_the_last_cycle": "75 °C", "C left in broken ligands by its first dose": [9.2, 9.7, 15, 12, 11, 10, 10], "at_50_°C_where_the_cycles_give_no_growth": {"left_on_each_nm2": {"O*": 9.5, "CH3C(O)O*": 2.2, "CH*": 1.4, "CH2C(O)CHC(CH2)O*": 0.71}, "most_limiting_step": "The face is still slowly filling with O, of which the doses remove less than they bring."}}, "RPBE": {"outcomes": {"50 to 150 °C": "no growth of Rh, with solid C favoured", "175 to 200 °C": "self-limited growth, with solid C favoured", "225 to 400 °C": "self-limited growth", "425 to 650 °C": "etching"}, "°C": [100, 150, 200, 250, 300, 350, 400], "Rh in a cycle": [0, 0.096, 0.69, 1.3, 1.4, 1.6, 0.79], "Rh from the precursor alone, with no sink for its carbon": [0.0064, 0, 0, 0, 0, 0, 0], "Rh from the precursor alone, if its residues can form solids, and its carbon graphite, with no barrier": [0.021, 0.55, 3.9, 23, 150, 210, 120], "C left in broken ligands by its first dose": [1.8, 1.8, 2.5, 3.0, 2.8, 2.6, 2.5], "at_150_°C_where_the_cycles_give_no_growth": {"left_on_each_nm2": {"O*": 7.9, "C*": 2.5, "CH*": 0.37, "RhO(acac)*": 0.32}, "most_limiting_step": "CH* + O* → HCO*, in the dose and purge of O2. Its barrier on the bare face is 1.66 eV. Made ten times faster both ways, it raises the growth a few cycles later from 0.096 to 0.28, the most of 29 tried that pile up no residue. Over the last 20 of 200 more cycles the mean growth is 0.28 with that haste, and 0.096 without."}}, "rev-vdW-DF2, if every adsorbate crowds every other": {"50 to 150 °C": "no growth of Rh, with solid C favoured", "175 °C": "self-limited growth, with solid C favoured", "200 °C": "no growth of Rh, with solid RhO2 favoured", "225 °C": "no growth of Rh, with solid C favoured", "250 to 400 °C": "no growth of Rh, with solid RhO2 favoured", "425 to 650 °C": "unlimited growth, with solid C favoured"}}, "one_simulated_cycle": {"about": "Cycle 3 of rev-vdW-DF2's simulation at 200 °C, on each nm². Only the largest amounts are given.", "doses": [{"dose": "Rh(acac)(CO)2", "gases_given_off_less_taken_up": {"CO(g)": 23, "H2(g)": 8.7, "Rh(acac)(CO)2(g)": -4.3, "CO2(g)": 0.9, "CH2CO(g)": 0.16, "H2O(g)": 0.02, "C2H2(g)": 0.0067}, "left_after_its_purge": {"CH3C*": 2.8, "CHC*": 2.1, "CH*": 1.6, "O*": 1.1, "CCO*": 0.99, "C2*": 0.068}}, {"dose": "O2", "gases_given_off_less_taken_up": {"O2(g)": -21, "CO2(g)": 14, "H2O(g)": 4.1, "H2(g)": 2.1}, "left_after_its_purge": {"O*": 12}}, {"dose": "CH3OH", "gases_given_off_less_taken_up": {"H2(g)": 28, "CH3OH(g)": -15, "CO2(g)": 7.3, "H2O(g)": 2.4, "CO(g)": 0.12}, "left_after_its_purge": {"CO*": 7.7, "O*": 2.0}}]}, "simulated_window_up_to_400_°C": {"rev-vdW-DF2": "100 to 275 °C", "r²SCAN+rVV10": "225 to 325 °C", "optB88-vdW": "125 to 225 °C", "RPBE": "225 to 400 °C", "agreement": "All have one, and share 225 °C.", "rev-vdW-DF2, if every adsorbate crowds every other": "none", "rev-vdW-DF2, if the steps whose tops weren't found have no barrier": "150 to 275 °C", "what the precursor's own deposition leaves of each window if its carbon can also become graphite with no barrier": {"rev-vdW-DF2": "100 to 125 °C", "r²SCAN+rVV10": "none", "optB88-vdW": "125 °C", "RPBE": "none"}, "caveat": "Within rev-vdW-DF2's window, a long dose of the precursor by itself favours solid C. It might go on decomposing on that solid, which the model can't show, so a real window may end far lower.", "solids_within_a_cycle": "At 200 °C rev-vdW-DF2 favours solid C after Rh(acac)(CO)2, by 1.10 eV an atom; and RhO2 after O2, by 0.37 eV an atom; and C after CH3OH, by 0.15 eV an atom. The model keeps such atoms on top, for another dose to remove, so a real film may be less pure, or that solid.", "self-limited growth, without the window's other conditions": {"rev-vdW-DF2": "75 to 275 °C", "r²SCAN+rVV10": "100 to 325 °C", "optB88-vdW": "75 to 225 °C", "RPBE": "175 to 400 °C"}}}